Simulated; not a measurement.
{"formula": "Co4NiIr4", "space_group": "I4/mmm", "property": "Mössbauer parameters", "of": {"nucleus": "193Ir"}, "method": {"name": "r²SCAN", "program": "dft", "known_error": "These runs use the DFT code's usual PAW data, as the ground state did."}, "notes": ["The hyperfine field rests on the calculated magnetic order, leaves out its orbital and dipolar parts, which can be as large, and isn't given as a value. It has hardly been tested at this nucleus, and may be several times off.", "Spin–orbit coupling is left out, which can move the gradients at and beside Ir. In our tests it moved some heavy elements' by next to nothing, and Bi's in Bi₂Se₃ by over half.", "The gradients are those of the magnetic state, whose order, uneven filling of the orbitals or slight distortion can give a site a gradient or an asymmetry that the structure's symmetry forbids.", "The remaining notes are on the crystal's structure and ground state.", "r²SCAN puts the magnetic metals Cr, Fe and Co too low in energy beside many of their compounds, so one that has been made can seem unstable, most of all where that element is among its competing phases.", "r²SCAN can give a metal moments that are too large, or that the real one lacks, and can choose the wrong order."], "structure": {"cell": {"a": 7.821, "c": 3.654}, "sites": [["Co", "8i", 0.339, 0, 0], ["Ni", "2a", 0, 0, 0], ["Ir", "8h", 0.3348, 0.3348, 0]], "relaxed_in": "r²SCAN", "starting_structure": "a calculated one from the Alexandria database"}, "values": {"sites": {"Ir": {"isomer_shift_mm_per_s": 0.87, "quadrupole_splitting_mm_per_s": -1.0, "Vzz_1e21_V_per_m2": -6.42, "asymmetry": 0.23, "Vzz_axis": "at right angles to c", "contact_hyperfine_field_T": null}}}, "ground_state": {"method": "r²SCAN", "program": "dft", "energy_above_hull_meV_per_atom": 54, "magnetic_order": "antiferromagnetic"}, "notes_on_the_results": {"notes": ["The parameters are for atoms at rest. Velocities are for the γ ray of 73 keV. The splitting has the sign of eQVzz, for the ground level's tabulated quadrupole moment Q of +751 mb (Stone, IAEA, INDC(NDS)-0833, 2021).", "At Ir the calculation gives a contact hyperfine field of zero.", "By Löwdin's projections in the DFT code, Ir's d orbitals hold 7.96 electrons, and dxy + dx²−y² − (dxz + dyz)/2 − dz² is +0.07, with z along the axis of Vzz. These counts move charge from anions to cations, so they compare only between sites with like neighbours, and to about 0.03 electron. A positive imbalance makes Vzz more positive, but uneven p orbitals, which aren't counted, often outweigh it.", "The isomer shift is against Ir metal, from the density at the nucleus by a straight line that is fitted to the measured shifts of 7 sites. So few sites make the known error itself unsure, and five of them are complex ions, which we calculated in salts of our own choice."]}, "run_times": {"this_property": ["r²SCAN single point with electric field gradients (18 atoms, 768 k-points, spin-polarised): 2.9 min on 16 vCPUs (Intel Xeon).", "r²SCAN single point with electric field gradients on a coarser k-mesh as a check (18 atoms, 400 k-points, spin-polarised): 4.1 min on 4 vCPUs (Intel Xeon).", "r²SCAN single point (18 atoms, 400 k-points, spin-polarised): 92 s on 16 vCPUs (AMD EPYC).", "Together these used 87 vCPU-minutes."]}}